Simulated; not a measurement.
{"material": "amorphous SiO₂/largely crystalline HfO₂ with an oxide layer of 75% Y and 25% W", "family": "dipole layers between amorphous silica and largely crystalline hafnia", "design": {"dopant": "Y", "codopant": "W", "share": 25}, "added_cations_1e14_per_cm2": {"W": 1.81, "Y": 5.44}, "method": "Learned potentials made this structure. NEP89 quenched the two films, and PET-MAD relaxed them, and then, with every mass set to 25 u, melted the middle of the stack at 5000 K, held it at 3200 K for 4.5 ps, cooled it to 1400 K in 9 ps and then to 100 K, and relaxed it. r²SCAN at 500 eV (PAW, Γ point, dipole correction) then relaxed it for up to 12 steps, towards 0.12 eV/Å. Atoms tagged 0 stayed where the potentials put them, and those tagged 2 moved as one body. The undoped stacks' and crystalline oxides' values were calculated beforehand in the DFT code, with the same PAW files. A threshold shift is the vacuum step of a blank, which is the same stack with a layer of HfO₂, less this stack's.", "check_against_measurements": "This method missed its check: for six elements, differences between mean shifts were 0.32 V off, where 0.25 was allowed and predicting no change gives 0.44. That supports a large change's direction, and not its size. The other quantities are unchecked. No measured shift was compared for W. Measured with Y alone, in other stacks: −0.14 V for 0.1 nm of its oxide, and −0.22 V for 0.7 nm (Zheng et al., IEEE Transactions on Electron Devices, 2022).", "limits": "There is no silicon channel, gate metal or fixed charge, and the layer was put at the interface by hand. The potentials have no explicit long-range electrostatics. PET-MAD's energies favour large dipoles more than r²SCAN's do, so it probably exaggerates differences between layers. The slab's free faces can set its gap. The melt's height is fixed by an assumed volume for each oxide, which the added thickness mostly repeats.", "note": "This is one small glass. Its step scatters from glass to glass by 0.6 to 1.2 V, depending on the layer, so only the mean of many is a prediction. A state's shares are as the DFT code divides it among the atoms, and another division would give other shares.", "zero_of_the_shifts": "The blank only adds HfO₂ to HfO₂, which should shift nothing, yet its vacuum step lies 0.26 ± 0.05 V from that of the stack with no layer, for an unknown cause. So the zero of these shifts is unsure by about that much, and those from the blank were mostly more negative than the measured ones.", "threshold_shift_of_all_cells_V": {"mean": -0.401, "standard_error": 0.072, "cells": 128, "mean_from_the_stack_with_no_layer": -0.137}, "r2SCAN": {"vacuum_step_hafnia_less_silica_eV": -1.47, "slab_gap_eV": 2.933, "highest_filled_state_shares": {"O": 0.95, "Si": 0.02, "Hf": 0.0, "Y": 0.02, "W": 0.0}, "lowest_empty_state_shares": {"O": 0.37, "Si": 0.01, "Hf": 0.08, "Y": 0.01, "W": 0.53}, "threshold_shift_V": 0.131, "largest_force_left_eV_per_angstrom": 0.12, "dopants": {"W": {"effective_coordination_number": 4.2, "oxygen_bond_angstrom": 1.814, "share_of_its_oxygens_on_Si": 0.11, "share_of_its_oxygens_on_Hf": 0.44}, "Y": {"effective_coordination_number": 4.98, "oxygen_bond_angstrom": 2.22, "share_of_its_oxygens_on_Si": 0.52, "share_of_its_oxygens_on_Hf": 0.37}}, "Si_O_Si_bridges": 41, "oxygens_on_one_Si": 14, "O_O_bonds": 0}, "structure_from_the_learned_potentials": {"cell_angstrom": [10.5, 10.5, 30.0], "elements": "O Si O O O O Si O O O Si O O O Si O O Si O Si O Si O O O Si O Si Si O Si Si O O O O Si O O O O O Si O O O O O Si Si Si Si O O O O O O O O Si O O Si Si Si O O Si O Si O Hf O O O Hf Hf Hf O O O Hf Hf O O O Hf Hf O O Hf O O O O Hf O O Hf Hf Hf O O O O O O Hf O Hf O O O O O Hf O Hf Hf O Hf O Hf O O O O O O Hf O Hf O O O O O Hf Hf O O O O O O O O Y Y Y O O Y Y W O O W O Y O O O O O O", "tags": "10101111011001011011101010001011110111000010000100101010010000010110110022222221112212211212111112211222112221112121212121212121221122121211121111111111111111111111111", "positions_angstrom": [[5.936, 5.346, 10.149], [9.276, 6.598, 8.986], [9.646, 3.632, 13.561], [2.996, 5.014, 5.269], [6.766, 2.216, 11.353], [6.576, 10.05, 10.778], [9.605, 9.944, 13.052], [4.721, 3.544, 12.693], [1.563, 6.036, 7.0], [8.6, 6.143, 10.372], [4.149, 4.626, 13.836], [9.256, 2.443, 7.554], [2.486, 1.594, 8.993], [9.335, 9.453, 14.567], [8.118, 1.306, 7.442], [0.936, 2.536, 12.024], [0.601, 9.663, 12.581], [5.619, 5.34, 8.54], [4.805, 1.315, 10.139], [3.388, 0.561, 10.02], [7.11, 2.936, 13.786], [3.418, 9.474, 7.523], [2.698, 10.131, 14.106], [8.483, 7.932, 8.468], [5.313, 1.07, 13.308], [4.455, 5.193, 5.972], [5.246, 6.572, 5.61], [1.819, 4.564, 6.336], [8.277, 9.229, 15.779], [4.248, 5.209, 7.63], [5.918, 2.422, 12.78], [2.396, 6.612, 12.473], [2.724, 8.203, 12.154], [2.709, 0.23, 11.426], [0.328, 7.123, 8.932], [6.654, 7.431, 11.564], [10.456, 2.234, 13.219], [1.307, 6.562, 13.677], [0.644, 3.569, 8.841], [4.739, 2.2, 7.686], [10.146, 8.079, 6.558], [4.772, 8.794, 6.947], [6.996, 9.009, 11.944], [6.522, 4.073, 8.021], [7.016, 1.912, 6.408], [3.622, 9.763, 9.126], [6.17, 6.789, 8.068], [6.314, 9.025, 13.392], [5.922, 2.996, 6.93], [5.887, 7.631, 6.694], [6.426, 1.086, 10.238], [8.675, 8.676, 7.042], [3.86, 6.006, 12.96], [8.685, 10.321, 7.091], [2.793, 4.17, 14.585], [0.257, 4.085, 6.233], [2.465, 3.141, 6.858], [8.61, 9.142, 12.066], [2.119, 8.528, 7.376], [7.323, 1.287, 8.857], [10.026, 3.853, 7.687], [3.101, 0.407, 6.79], [5.366, 3.873, 5.67], [7.152, 5.978, 11.061], [0.922, 7.451, 7.439], [8.108, 4.178, 13.667], [7.472, 5.168, 12.456], [9.201, 5.213, 8.087], [2.212, 9.668, 12.618], [1.969, 5.696, 11.21], [3.167, 1.871, 7.538], [7.318, 8.254, 6.204], [9.594, 2.572, 23.201], [8.24, 9.576, 24.662], [2.989, 6.072, 24.672], [8.239, 6.072, 24.663], [9.607, 6.071, 23.195], [6.938, 4.319, 24.301], [9.607, 9.573, 23.193], [9.422, 6.044, 20.99], [1.339, 2.095, 17.23], [1.607, 6.105, 20.709], [1.692, 7.822, 24.302], [6.944, 7.822, 24.293], [9.399, 7.794, 19.03], [8.181, 0.836, 22.712], [5.79, 2.574, 24.73], [0.154, 2.783, 18.825], [8.17, 7.684, 20.624], [2.931, 4.314, 22.721], [1.419, 4.409, 18.874], [1.685, 0.824, 24.309], [1.592, 9.844, 20.089], [1.6, 2.388, 20.293], [9.337, 4.358, 19.103], [1.365, 7.741, 18.784], [5.466, 6.132, 19.521], [0.537, 2.572, 24.731], [5.46, 4.32, 22.917], [5.425, 2.743, 19.182], [2.718, 4.319, 20.514], [4.355, 6.072, 23.199], [0.211, 4.32, 22.918], [5.799, 6.077, 24.721], [3.549, 1.204, 15.982], [9.438, 2.627, 21.023], [2.943, 7.824, 22.717], [5.459, 0.826, 22.917], [4.343, 2.574, 23.208], [4.057, 9.547, 21.016], [2.888, 0.882, 20.618], [6.765, 4.582, 18.924], [5.8, 9.571, 24.723], [6.406, 2.299, 17.512], [5.47, 7.824, 22.905], [3.981, 7.623, 18.964], [6.938, 0.825, 24.3], [4.077, 2.647, 21.104], [4.354, 9.574, 23.201], [0.165, 9.372, 18.556], [2.981, 2.575, 24.69], [2.64, 7.851, 20.464], [8.182, 4.313, 22.713], [8.005, 4.319, 20.625], [0.548, 6.076, 24.726], [7.146, 0.278, 19.143], [2.988, 9.575, 24.673], [6.908, 2.523, 20.562], [0.211, 0.826, 22.918], [2.93, 0.836, 22.722], [7.959, 1.064, 17.408], [4.2, 1.078, 19.093], [1.686, 4.319, 24.308], [8.231, 2.574, 24.681], [4.207, 4.377, 19.139], [0.222, 7.823, 22.908], [1.33, 9.977, 16.866], [8.194, 7.824, 22.708], [8.367, 0.931, 20.621], [0.188, 6.075, 19.084], [9.062, 9.554, 21.07], [0.547, 9.57, 24.724], [5.51, 6.388, 17.345], [6.559, 7.948, 19.508], [4.634, 7.787, 15.055], [9.166, 2.649, 17.177], [4.439, 9.28, 17.055], [7.583, 7.809, 15.786], [8.206, 4.663, 17.072], [1.804, 3.712, 10.541], [4.953, 10.166, 14.787], [4.094, 6.109, 21.065], [9.366, 1.054, 12.962], [5.237, 9.613, 19.062], [6.472, 6.78, 14.206], [1.832, 0.952, 15.928], [9.117, 9.704, 17.127], [9.768, 0.838, 19.049], [4.199, 7.46, 16.76], [10.202, 5.69, 17.09], [1.235, 5.402, 15.381], [6.883, 5.993, 21.006], [5.368, 5.051, 14.788], [8.114, 5.167, 14.93], [7.158, 10.48, 15.86], [2.629, 6.666, 16.601], [0.778, 1.723, 14.588]]}, "structure_after_r2SCAN": {"cell_angstrom": [10.5, 10.5, 30.0], "elements": "O Si O O O O Si O O O Si O O O Si O O Si O Si O Si O O O Si O Si Si O Si Si O O O O Si O O O O O Si O O O O O Si Si Si Si O O O O O O O O Si O O Si Si Si O O Si O Si O Hf O O O Hf Hf Hf O O O Hf Hf O O O Hf Hf O O Hf O O O O Hf O O Hf Hf Hf O O O O O O Hf O Hf O O O O O Hf O Hf Hf O Hf O Hf O O O O O O Hf O Hf O O O O O Hf Hf O O O O O O O O Y Y Y O O Y Y W O O W O Y O O O O O O", "tags": "10101111011001011011101010001011110111000010000100101010010000010110110022222221112212211212111112211222112221112121212121212121221122121211121111111111111111111111111", "positions_angstrom": [[5.874, 5.358, 10.142], [9.276, 6.598, 8.986], [9.628, 3.68, 13.285], [2.996, 5.014, 5.269], [6.787, 2.29, 11.279], [6.52, 10.084, 10.707], [9.637, 10.01, 12.807], [4.772, 3.629, 12.648], [1.563, 6.036, 7.0], [8.576, 6.143, 10.354], [4.232, 4.693, 13.814], [9.256, 2.443, 7.554], [2.486, 1.594, 8.993], [9.293, 9.638, 14.336], [8.118, 1.306, 7.442], [1.063, 2.698, 11.86], [0.63, 9.592, 12.437], [5.619, 5.34, 8.54], [4.795, 1.369, 10.115], [3.397, 0.58, 10.003], [7.138, 2.967, 13.735], [3.418, 9.474, 7.523], [2.639, 10.253, 14.051], [8.483, 7.932, 8.468], [5.305, 1.125, 13.127], [4.455, 5.193, 5.972], [5.246, 6.572, 5.61], [1.819, 4.564, 6.336], [8.273, 9.402, 15.575], [4.248, 5.209, 7.63], [5.947, 2.492, 12.702], [2.559, 6.682, 12.38], [2.884, 8.291, 12.152], [2.723, 0.284, 11.41], [0.328, 7.123, 8.932], [6.642, 7.474, 11.482], [10.498, 2.326, 12.958], [1.392, 6.593, 13.498], [0.644, 3.569, 8.841], [4.739, 2.2, 7.686], [10.146, 8.079, 6.558], [4.772, 8.794, 6.947], [7.023, 9.049, 11.83], [6.522, 4.073, 8.021], [7.016, 1.912, 6.408], [3.622, 9.763, 9.126], [6.17, 6.789, 8.068], [6.416, 9.104, 13.306], [5.922, 2.996, 6.93], [5.887, 7.631, 6.694], [6.412, 1.13, 10.209], [8.675, 8.676, 7.042], [4.001, 6.091, 12.945], [8.685, 10.321, 7.091], [2.864, 4.247, 14.534], [0.257, 4.085, 6.233], [2.465, 3.141, 6.858], [8.642, 9.185, 11.839], [2.119, 8.528, 7.376], [7.323, 1.287, 8.857], [10.026, 3.853, 7.687], [3.101, 0.407, 6.79], [5.366, 3.873, 5.67], [7.11, 6.006, 11.002], [0.922, 7.451, 7.439], [8.115, 4.226, 13.524], [7.382, 5.172, 12.364], [9.201, 5.213, 8.087], [2.23, 9.71, 12.561], [2.226, 5.803, 11.066], [3.167, 1.871, 7.538], [7.318, 8.254, 6.204], [9.564, 2.87, 22.922], [8.209, 9.874, 24.382], [2.958, 6.369, 24.392], [8.209, 6.369, 24.384], [9.577, 6.368, 22.915], [6.907, 4.617, 24.021], [9.576, 9.871, 22.913], [9.416, 6.326, 20.709], [1.405, 2.39, 16.877], [1.605, 6.375, 20.429], [1.662, 8.119, 24.022], [6.914, 8.12, 24.013], [9.384, 8.06, 18.75], [8.15, 1.134, 22.432], [5.759, 2.872, 24.45], [0.219, 3.064, 18.43], [8.166, 7.972, 20.346], [2.9, 4.612, 22.441], [1.45, 4.702, 18.562], [1.654, 1.122, 24.029], [1.587, 10.129, 19.848], [1.602, 2.663, 19.958], [9.356, 4.585, 18.837], [1.35, 8.027, 18.534], [5.473, 6.422, 19.291], [0.506, 2.87, 24.451], [5.429, 4.617, 22.637], [5.448, 3.033, 18.881], [2.716, 4.594, 20.221], [4.324, 6.37, 22.919], [0.181, 4.617, 22.639], [5.769, 6.375, 24.442], [3.642, 1.4, 15.741], [9.411, 2.912, 20.796], [2.913, 8.122, 22.438], [5.428, 1.124, 22.637], [4.312, 2.871, 22.928], [4.055, 9.843, 20.733], [2.892, 1.174, 20.335], [6.767, 4.874, 18.691], [5.77, 9.868, 24.443], [6.506, 2.63, 17.242], [5.439, 8.121, 22.625], [3.964, 7.893, 18.708], [6.907, 1.122, 24.02], [4.062, 2.935, 20.829], [4.324, 9.871, 22.921], [0.157, 9.65, 18.322], [2.95, 2.873, 24.41], [2.62, 8.139, 20.202], [8.151, 4.611, 22.433], [8.018, 4.592, 20.356], [0.517, 6.373, 24.446], [7.153, 0.57, 18.858], [2.958, 9.873, 24.393], [6.902, 2.804, 20.279], [0.18, 1.124, 22.638], [2.899, 1.133, 22.442], [8.003, 1.319, 17.127], [4.215, 1.376, 18.811], [1.656, 4.617, 24.028], [8.201, 2.872, 24.401], [4.222, 4.66, 18.879], [0.191, 8.12, 22.629], [1.388, 10.253, 16.691], [8.164, 8.122, 22.428], [8.376, 1.233, 20.34], [0.178, 6.344, 18.816], [9.073, 9.845, 20.776], [0.516, 9.867, 24.444], [5.492, 6.615, 17.127], [6.539, 8.25, 19.272], [4.622, 7.924, 14.876], [9.219, 2.898, 16.842], [4.405, 9.492, 16.809], [7.639, 7.951, 15.629], [8.175, 4.859, 16.852], [1.97, 3.823, 10.401], [4.99, 10.262, 14.636], [4.081, 6.401, 20.8], [9.476, 1.116, 12.585], [5.238, 9.91, 18.778], [6.478, 6.865, 14.103], [1.926, 1.142, 15.652], [9.153, 9.952, 16.867], [9.762, 1.155, 18.751], [4.145, 7.656, 16.58], [10.187, 5.907, 16.854], [1.25, 5.489, 15.232], [6.888, 6.282, 20.751], [5.453, 5.104, 14.771], [8.205, 5.285, 14.721], [7.128, 10.63, 15.682], [2.595, 6.82, 16.41], [0.766, 1.813, 14.337]]}, "run_times": ["melt and quench of 2 cells with the learned potential PET-MAD, 64 runs (167 atoms): 2,083 to 6,681 s each on 4 vCPUs (AMD EPYC, Intel Xeon).", "r²SCAN relaxation, 128 runs (167 atoms): 107 to 625 s each on 16 vCPUs (AMD EPYC, Intel Xeon).", "HSE06 single point, 4 runs (167 atoms): 434 to 575 s each on 16 vCPUs (AMD EPYC)."]}